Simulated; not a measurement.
{"formula": "Pr2O2BrCl", "space_group": "P4mm", "property": "relaxed structure and formation energy", "method": {"name": "r²SCAN", "program": "our DFT code", "known_error": "On compounds of trivalent lanthanides with 4f in the core in our tests, it missed measured volumes by 1.5% and five formation enthalpies by 0.1 eV per atom on average. Its competing phases and elements may have used any of our builds. Put on one zero, their energies agreed within 0.13 meV per atom in nine of ten, but about one magnetic run in fifty ended in another state."}, "notes": ["A learned potential took the relaxation's first steps, and DFT finished it. No distortion of lower symmetry was looked for, except any that an order of spins or orbitals brings, so the crystal may be unstable against one.", "The hull is built from a list of measured and predicted phases of these elements, in the same method. Most of those were relaxed by a learned potential and then loosely by DFT, which in a few left the potential's cell as it was.", "A label such as Pr1 counts that element's sites, in the structure's order.", "Our list of phases has no other structure of this formula, so none was compared.", "Pr is calculated as trivalent, with its 4f electrons held in the core, so their moment and levels are left out. Its PAW file is pslibrary's, regenerated with an added f projector that was set by agreement with VASP.", "Holding 4f in the core leaves false steps in formation energy from one lanthanide to the next. In our tests against measurement, and relative to La₂O₃, the sesquioxides in plain r²SCAN are bound too weakly by 0.4 eV for each Pr, 0.25 for Nd and 0.1 for Sm, and too strongly by up to 0.1 for Tb to Er and 0.2 for Tm. Gd's and Lu's, with 4f in the valence, are 0.15 and 0.2 too weak on that scale. The steps are smaller in alloys. The energy above the hull mostly cancels these steps. A frozen 4f shell overstates the lanthanides' contraction. In our r²SCAN tests against measured cells, insulators' volumes were typically 2% too large with Pr or Nd and 1 to 2% too small with Dy to Tm, against 0.5% too large with Y, La or Lu. Pr's filled 4f level can really lie above the anions' bands, and narrow the gap greatly. Pr₂O₃'s measured optical gap is 3.9 eV (quoted by Boust et al., arXiv:2110.00400), while in our test HSE06 gave 5.3 with Pr's 4f shell frozen.", "The gap in r²SCAN is usually too narrow, unless a real 4f level lies inside it."], "structure": {"cell": {"a": 4.097, "c": 7.207}, "sites": [["Pr", "1a", 0, 0, 0], ["Pr", "1b", 0.5, 0.5, 0.332], ["O", "2c", 0.5, 0, 0.1681], ["Br", "1a", 0, 0, 0.5444], ["Cl", "1b", 0.5, 0.5, 0.8146]], "relaxed_in": "r²SCAN", "before_relaxation": {"source": "a calculated one, made by putting other elements into a structure from the Materials Project or the Crystallography Open Database and relaxing it with the learned potential PET-OMat", "space_group": "P4mm", "cell": {"a": 4.104, "c": 7.274}, "sites": [["Pr", "1a", 0, 0, 0], ["Pr", "1b", 0.5, 0.5, 0.3286], ["O", "2c", 0.5, 0, 0.1667], ["Br", "1a", 0, 0, 0.5436], ["Cl", "1b", 0.5, 0.5, 0.8148]]}}, "values": {"formation_energy_eV_per_atom": -3.247, "energy_above_hull_meV_per_atom": 6, "band_gap_eV": 5.04, "gap_is_direct": true, "least_direct_gap_eV": 5.04, "density_g_per_cm3": 5.89, "volume_Å3_per_atom": 20.17, "magnetic_order_without_4f_moments": "none", "dimensions_of_bonding": 3, "is_polar": true, "nearest_neighbours_Å": {"Pr–O": 2.36, "Pr–Cl": 3.19, "Pr–Br": 3.28}, "neighbours": {"Pr1": "4 O at 2.38 Å, 4 Cl at 3.19 Å and 1 Br at 3.28 Å [1 more Br at 3.92 Å]", "Pr2": "4 O at 2.36 Å, 4 Br at 3.28 Å and 1 Cl at 3.48 Å [1 more Cl at 3.73 Å]", "O": "4 Pr (2 at 2.36 and 2 at 2.38 Å)", "Br": "5 Pr at 3.28 Å", "Cl": "5 Pr (4 at 3.19 and 1 at 3.48 Å)"}, "shortest_distances_of_other_pairs_Å": {"Pr–Pr": 3.76}, "lowest_mixture_of_other_formulas": [{"formula": "PrOBr", "space_group": "P4/nmm", "share_of_atoms": 0.5, "formation_energy_eV_per_atom": -3.143, "structure_is_from": "the Materials Project"}, {"formula": "PrOCl", "space_group": "P4/nmm", "share_of_atoms": 0.5, "formation_energy_eV_per_atom": -3.365, "structure_is_from": "the Materials Project"}], "energy_above_that_mixture_meV_per_atom": 6}, "notes_on_the_results": {"notes": ["Through its 4 O, 1 Br and 4 Cl, Pr1 shares faces with 4 Pr, edges with 8 Pr, and corners with 4 Pr. Through its 4 O, 4 Br and 1 Cl, Pr2 shares faces with 4 Pr, edges with 8 Pr, and corners with 4 Pr.", "The formation energy is relative to double hcp Pr, O₂ molecules, solid Br₂ and Cl₂ molecules.", "No moments survive from a start with parallel spins.", "The band gap is direct, at Γ."]}, "run_times": {"relaxation_and_ground_state": ["The learned potential PET-OMat, first guess at the structure, which DFT may not use (6 atoms): 10 s on 4 vCPUs (AMD EPYC).", "Our DFT code, r²SCAN single point, 2 runs (6 atoms): 10 s (72 k-points, spin-polarised) and 11 s (300 k-points) on 4 vCPUs (Intel Xeon).", "Our DFT code, r²SCAN relaxation (6 atoms, 72 k-points, 8 steps): 14 s on 4 vCPUs (Intel Xeon).", "Our DFT code, r²SCAN single point with band energies, 2 runs (6 atoms, 72 k-points): 6 s (bands at 3 k-points) and 12 s (bands at 66 k-points) on 4 vCPUs (Intel Xeon).", "Together these used 4.2 vCPU-minutes."]}}